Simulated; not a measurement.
{"formula": "FeSe2", "space_group": "Pnnm", "property": "shifts of the vibrations at Γ with pressure", "method": {"name": "harmonic modes at Γ, from force constants by perturbation theory in r²SCAN, in cells with 2% less and more volume, with the shape and atoms relaxed", "program": "The DFT code, with our own scripts for the modes and their slopes", "known_error": "In our tests on 14 insulators without moments, half of 62 measured slopes, all under 10 cm⁻¹ per GPa, were met within 0.4, and nine in ten within 1.1."}, "notes": ["A Grüneisen parameter is −d ln ν/d ln V, and a slope is that times the frequency over the bulk modulus, both at zero pressure and 0 K.", "In our tests, two codes' Grüneisen parameters differed by up to 0.15 for lines above 170 cm⁻¹, and mostly by up to 0.4 for those from 90 to 150, and none under 90 was compared. For a line near 90 cm⁻¹ that pressure softens fast, they were −5.9 and −4.4.", "Polar modes are taken at their transverse frequencies."], "structure": {"cell": {"a": 4.783, "b": 5.759, "c": 3.583}, "sites": [["Fe", "2a", 0, 0, 0], ["Se", "4g", 0.2133, 0.3697, 0]], "relaxed_in": "r²SCAN", "starting_structure": "a measured one from the Crystallography Open Database"}, "values": {"highest_mode_slope_cm-1_per_GPa": 4.2, "highest_mode_gruneisen_parameter": 1.63, "least_gruneisen_parameter_of_modes_from_50_cm-1": 0.6, "modes": [{"frequency_cm-1": 153, "symmetry": "Au", "allowed_in": "neither Raman nor infrared", "gruneisen_parameter": 0.6, "slope_cm-1_per_GPa": 0.8, "kinetic_energy_and_motion": "Se 64%, Fe 36%"}, {"frequency_cm-1": 172, "symmetry": "B2u", "allowed_in": "infrared", "gruneisen_parameter": 1.1, "slope_cm-1_per_GPa": 1.5, "kinetic_energy_and_motion": "Se 91%"}, {"frequency_cm-1": 187, "symmetry": "B3g", "allowed_in": "Raman", "gruneisen_parameter": 1.36, "slope_cm-1_per_GPa": 2.0, "kinetic_energy_and_motion": "Se 100%"}, {"frequency_cm-1": 190, "symmetry": "B2g", "allowed_in": "Raman", "gruneisen_parameter": 1.25, "slope_cm-1_per_GPa": 1.9, "kinetic_energy_and_motion": "Se 100%"}, {"frequency_cm-1": 194, "symmetry": "Ag", "allowed_in": "Raman", "gruneisen_parameter": 1.78, "slope_cm-1_per_GPa": 2.8, "kinetic_energy_and_motion": "Se 100%"}, {"frequency_cm-1": 216, "symmetry": "B3u", "allowed_in": "infrared", "gruneisen_parameter": 1.37, "slope_cm-1_per_GPa": 2.4, "kinetic_energy_and_motion": "Se 93%"}, {"frequency_cm-1": 227, "symmetry": "Ag", "allowed_in": "Raman", "gruneisen_parameter": 1.56, "slope_cm-1_per_GPa": 2.8, "kinetic_energy_and_motion": "Se 100%"}, {"frequency_cm-1": 243, "symmetry": "B1g", "allowed_in": "Raman", "gruneisen_parameter": 1.56, "slope_cm-1_per_GPa": 3.0, "kinetic_energy_and_motion": "Se 100%"}, {"frequency_cm-1": 259, "symmetry": "B2u", "allowed_in": "infrared", "gruneisen_parameter": 1.62, "slope_cm-1_per_GPa": 3.4, "kinetic_energy_and_motion": "Fe 92%; stretches Fe–Se"}, {"frequency_cm-1": 264, "symmetry": "B3u", "allowed_in": "infrared", "gruneisen_parameter": 1.49, "slope_cm-1_per_GPa": 3.1, "kinetic_energy_and_motion": "Fe 81%, Se 19%; stretches Fe–Se"}, {"frequency_cm-1": 268, "symmetry": "B1g", "allowed_in": "Raman", "gruneisen_parameter": 1.59, "slope_cm-1_per_GPa": 3.4, "kinetic_energy_and_motion": "Se 100%"}, {"frequency_cm-1": 270, "symmetry": "Au", "allowed_in": "neither Raman nor infrared", "gruneisen_parameter": 2.23, "slope_cm-1_per_GPa": 4.8, "kinetic_energy_and_motion": "Fe 64%, Se 36%; stretches Fe–Se"}, {"frequency_cm-1": 299, "symmetry": "B3u", "allowed_in": "infrared", "gruneisen_parameter": 1.86, "slope_cm-1_per_GPa": 4.5, "kinetic_energy_and_motion": "Fe 86%; stretches Fe–Se"}, {"frequency_cm-1": 314, "symmetry": "B2u", "allowed_in": "infrared", "gruneisen_parameter": 1.72, "slope_cm-1_per_GPa": 4.3, "kinetic_energy_and_motion": "Fe 72%, Se 28%; stretches Fe–Se"}, {"frequency_cm-1": 317, "symmetry": "B1u", "allowed_in": "infrared", "gruneisen_parameter": 1.63, "slope_cm-1_per_GPa": 4.2, "kinetic_energy_and_motion": "Fe 74%, Se 26%; stretches Fe–Se"}], "bulk_modulus_GPa": 125, "percent_change_of_axes_for_1_percent_of_volume": {"a": 0.33, "b": 0.32, "c": 0.35}}, "measured": ["Measured: bulk modulus 121.6 GPa (marcasite-type orthorhombic, single crystal, 300 K, single-crystal X-ray microdiffraction in diamond anvil cell).", "Measured: bulk modulus 114.1 GPa (marcasite, single crystal, 298 K, third-order Birch-Murnaghan fit, K0' fixed at 4.6, single-crystal X-ray diffraction).", "Measured: bulk modulus 121.6 GPa (marcasite type (ferroselite), single crystal, 298 K, second-order Birch-Murnaghan fit to 46 GPa, X-ray diffraction under pressure)."], "ground_state": {"method": "r²SCAN", "program": "dft", "energy_above_hull_meV_per_atom": 21, "magnetic_order": "none"}, "notes_on_the_results": {"notes": ["A separate calculation of its harmonic spectrum, by frozen waves, found no imaginary mode at its own wavevectors.", "The remaining notes are on the crystal's structure and ground state.", "At its size, the gap in r²SCAN is typically 20 to 40% too narrow, by our tests, and can be under half the real one."]}, "run_times": {"this_property": ["r²SCAN relaxation in a fixed cell, 6 runs (6 atoms, 400 k-points): from 10 s (2 steps) to 16 s (3 steps) on 4 vCPUs (AMD EPYC), summing to 71 s.", "r²SCAN DFPT Γ-point phonons with their ground state, 3 runs (6 atoms, 240 k-points): 16 to 18 s each on 16 vCPUs (AMD EPYC), summing to 52 s.", "Together these used 19 vCPU-minutes."]}}